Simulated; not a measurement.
{"formula": "MgRh3In3", "space_group": "R-3m", "property": "optical response and colour of a metal", "method": {"name": "r²SCAN", "program": "dft", "known_error": "In our tests on 21 metals, its reflectance near 633 nm missed the measured one by 4 percentage points in the median, but by 19 to 28 in copper, TiN and AuAl₂, and in an earlier test by 38 in VN."}, "notes": ["The spectrum is that of independent particles, without local fields or spin–orbit coupling. The free electrons' damping isn't calculated, but taken as 0.1 eV. The transitions between bands are smeared by 0.1 eV, and their lifetimes, which would smooth peaks and dips, are left out.", "A reflectance is a flat surface's at normal incidence, and the colour is that of its mirror reflection in daylight. They and ε are means over polarisations. The film is free-standing and has that mean ε, and the sunlight is AM1.5G. The sphere is far smaller than the wavelength, and a value for a range is a mean over photon energy.", "These are the figures of the magnetic order that is given, and can change much with that order. The plasma energy and colour can be far off if the moments are false.", "The lowest plasmon is taken as the first energy at which ε₁ rises through zero with an ε₂ under 2, or under 5 if that zero is sharp. The strongest peak of energy loss can lie far higher. Over 8 eV ε₁ often grazes zero, so the plasmon can be many eV wide, and another zero could have counted. Its energy hasn't been tested against measurement."], "caution": "The crystal's structure or ground state is in some doubt; see the notes after the results.", "structure": {"cell": {"a": 8.947, "c": 5.457}, "sites": [["Mg", "3a", 0, 0, 0], ["Rh", "9d", 0.5, 0, 0.5], ["In", "9e", 0.5, 0, 0]], "relaxed_in": "r²SCAN", "starting_structure": "a calculated one from the Alexandria database"}, "values": {"unscreened_plasma_energy_of_free_electrons_eV": 3.88, "least_unscreened_plasma_energy_over_polarisations_eV": 3.8, "polarisation_of_plasmon_and_onset": "none, as they are those of the mean ε", "lowest_plasmon_eV": 12.43, "interband_onset_eV": null, "reflectance_percent": {"450 nm": 50, "550 nm": 60, "633 nm": 62, "650 nm": 63}, "permittivity_at_633_nm": {"ε1": -8.1, "ε2": 19}, "interband_ε2": {"0.5 eV": 61, "0.75 eV": 47, "1 eV": 36, "1.25 eV": 22, "1.5 eV": 24, "2 eV": 18, "3 eV": 6.4, "5 eV": 6.7}, "plasmonic_quality_−ε1/ε2_at_633_nm": 0.44, "colour_CIELAB": {"L*": 82, "a*": -2, "b*": 9, "C*": 9}, "sunlight_absorbed_by_an_opaque_piece_percent": 40, "daylight_through_a_10_nm_film_percent": 30, "width_of_hyperbolic_range_eV": 0.0, "absorption_of_a_small_sphere_in_water_um2_per_um3": {"400 to 700 nm": 26, "700 to 1350 nm": 5.4}, "mean_interband_ε2_from_800_to_2500_nm": 36}, "ground_state": {"method": "r²SCAN", "program": "dft", "energy_above_hull_meV_per_atom": 17, "magnetic_order": "ferromagnetic"}, "notes_on_the_results": {"notes": ["The free electrons' plasma energy is 3.88 eV (3.8 across c and 4.0 along c). The mean ε₁ first rises through zero at 3.39 eV, but with an ε₂ of 6.2 that is too damped to count as a plasmon. The lowest zero that is sharp, or has little loss, is the plasmon at 12.43 eV.", "Up to 8 eV, the mean ε₂ of the transitions between bands has a local peak of 8.8 at 4.6 eV. It is already over 1 at 0.3 eV, the lowest energy that is looked at, so no onset is given. A clear window, in which it stays under 1 just above the plasmon, is looked for only where the plasmon lies under 5 eV.", "At 633 nm, depending on the polarisation, it reflects 61% across c and 64% along c, a contrast of 3 points.", "Between 0.5 and 5 eV, a small sphere of it in water absorbs with its most prominent peak at 3.00 eV, where its cross-section for each volume is 47 μm² per μm³ and ε is −2.3 + 6.1i for the polarisation that absorbs most. By 5 eV that cross-section has risen further, to 57. The sphere's plasmon needs ε₁ near −3.5 and a small ε₂.", "From 5.64 eV to 6.99 eV, ε₁ is negative for one polarisation and positive for another, and that is the widest of several such stretches. But to count as hyperbolic it has to be larger in size than ε₂ in both, and no such range is 0.05 eV wide. Within that stretch it comes nearest at 5.87 eV, where ε is 0.52 + 6.8i across c and −0.61 + 8.4i along c.", "The remaining notes are on the crystal's structure and ground state.", "DFT often gives a metal weak moments that the real one lacks, so this one's may not be real."]}, "run_times": {"this_property": ["r²SCAN single point with independent-particle optics (7 atoms, 9×9×9 k-mesh, 53 empty bands, k·p interpolation between the k-points, spin-polarised): 48 min on 4 vCPUs (AMD EPYC)."]}}